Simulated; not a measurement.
{"formula": "TiW", "space_group": "P2_1/m", "property": "electric field gradients and quadrupole couplings", "method": {"name": "r²SCAN", "program": "dft", "known_error": "In our tests on 74 crystals, 83 quadrupole couplings of various elements lay typically 10% from the measured ones, and within 25% four times in five, though small ones can be far off."}, "notes": ["The gradients are for atoms at rest. Vzz is the tensor's principal value of largest size. A coupling is the size of eQVzz/h, for the isotope's tabulated quadrupole moment Q (Stone, IAEA, INDC(NDS)-0833, 2021). A site's number counts its element's sites in the structure's order.", "Spin–orbit coupling is left out, which can move the gradients at and beside W. In our tests it moved some heavy elements' by next to nothing, and Bi's in Bi₂Se₃ by over half.", "We haven't compared a gradient at W1, W2 and W3 with measurement, so the known error doesn't cover it."], "caution": "Some of these results are doubtful; see the notes after them.", "values": {"sites": {"Ti1": {"Vzz_1e21_V_per_m2": -1.93, "asymmetry": 0.25, "Vzz_axis": "along b", "isotope": "49Ti", "quadrupole_coupling_size_MHz": 11.5, "highest_NQR_line_MHz": 2.45}, "Ti2": {"Vzz_1e21_V_per_m2": -2.79, "asymmetry": 0.48, "Vzz_axis": "at 52° to its shortest bond (to W)", "isotope": "49Ti", "quadrupole_coupling_size_MHz": 16.6, "highest_NQR_line_MHz": 3.48}, "Ti3": {"Vzz_1e21_V_per_m2": -2.56, "asymmetry": 0.97, "Vzz_axis": "towards a neighbouring W", "isotope": "49Ti", "quadrupole_coupling_size_MHz": 15.3, "highest_NQR_line_MHz": 2.94}, "W1": {"Vzz_1e21_V_per_m2": 6.52, "asymmetry": 0.38}, "W2": {"Vzz_1e21_V_per_m2": -7.41, "asymmetry": 0.76}, "W3": {"Vzz_1e21_V_per_m2": 5.72, "asymmetry": 0.04}}}, "structure": {"cell": {"a": 6.39, "b": 4.504, "c": 6.922, "beta": 103.75}, "sites": [["Ti", "2e", 0.0384, 0.25, 0.1571], ["Ti", "2e", 0.3877, 0.25, 0.5062], ["Ti", "2e", 0.8686, 0.25, 0.507], ["W", "2e", 0.2129, 0.25, 0.8308], ["W", "2e", 0.5403, 0.25, 0.1622], ["W", "2e", 0.7044, 0.25, 0.8348]], "relaxed_in": "r²SCAN", "starting_structure": "a calculated one from the Open Quantum Materials Database"}, "ground_state": {"method": "r²SCAN", "program": "dft", "energy_above_hull_meV_per_atom": 90, "magnetic_order": "none"}, "notes_on_the_results": {"notes": ["At W1, W2 and W3, a coarser mesh of k-points may change the gradient by up to a quarter, or by 0.04 × 10²¹ V/m² where it is small.", "Where the asymmetry is near 1, Vzz's sign and axis say little.", "The remaining notes are on the crystal's structure and ground state.", "Another structure of this formula, one from OQMD in space group Cmmm, lies 45 meV per atom below the crystal."]}, "run_times": {"this_property": ["r²SCAN single point with electric field gradients, 2 runs (12 atoms): 26 s (972 k-points) and 32 s (448 k-points) on 16 vCPUs."]}}